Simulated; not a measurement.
{"formula": "AgHg2AlTe4", "space_group": "I-42m", "property": "point defect", "of": {"defect": "Mg on Al's site"}, "method": {"name": "HSE06 supercell at one k-point, with the atoms held where r²SCAN+rVV10 left them after a search in PBEsol, and corrected for its size", "program": "VASP 6.6.1, with our DFT code for the band gap and the permittivities, and pydefect 0.10.1 for the correction", "known_error": "Only two deep acceptors' levels were checked, which were 0.06 and 0.13 eV deeper than measured."}, "notes": ["Charges from +1 to −1 were calculated, in a supercell of 48 atoms whose images lie 11.9 Å apart. There, at one mean-value k-point, away from Γ, VASP relaxed eight defect structures with PBEsol, and then, with r²SCAN+rVV10, the best at each charge that the defect held. A relaxation stops, often at its first step in the second functional, once it is predicted to gain under 4 meV more in the first or 8 meV in the second, and that gain is counted. One that runs out of steps may have up to 50 meV left. The size correction (after Kumagai and Oba) uses a static permittivity of 14.5 to 18.3 by axis.", "Only the nearest neighbours are listed, so longer bonds may be left out.", "A shallow level's depth isn't the hybrid's own, since the model takes its mass and permittivity from the study in r²SCAN.", "The remaining notes are on the crystal's structure and ground state.", "The ground state's two gaps alone don't show whether spin–orbit coupling has inverted the bands.", "r²SCAN+rVV10 puts Cu's and Ag's filled d levels too high, so such a compound's gap is typically 0.6 to 1.1 eV too narrow, and can close.", "With spin–orbit coupling a gap in r²SCAN+rVV10 is usually too narrow, unless the bands are inverted, so it needn't be nearer the real one than the gap without."], "caution": "Some of these results are doubtful; see the notes after them.", "values": {"host_band_gap_eV": 0.97, "stable_charges": [0, -1], "transition_levels": [{"charges": "0/-1", "above_valence_band_eV": 0.02, "below_conduction_band_eV": 0.95, "kind": "shallow acceptor"}]}, "structure": {"cell": {"a": 6.433, "c": 12.531}, "sites": [["Ag", "2a", 0, 0, 0], ["Hg", "4d", 0, 0.5, 0.25], ["Al", "2b", 0, 0, 0.5], ["Te", "8i", 0.2401, 0.2401, 0.3834]], "relaxed_in": "r²SCAN+rVV10", "starting_structure": "a calculated one from the Alexandria database"}, "ground_state": {"method": "r²SCAN+rVV10", "program": "our DFT code", "energy_above_hull_meV_per_atom": 2, "magnetic_order": "none"}, "notes_on_the_results": {"notes": ["VASP then ran HSE06 on two of the defect's structures and on the perfect cell, with the atoms held. Those are the states that were stable in r²SCAN or might become so, and the hybrid hasn't tested any other charge. The valence-band top is the perfect cell's highest level, moved by r²SCAN's step from its k-point to the true top, and the gap of 1.0 eV is HSE06's by our DFT code. These values leave out spin–orbit coupling, which narrows the ground state's gap by 0.21 eV.", "As the Fermi level rises through the gap, the defect's charge goes from 0 to −1. (0/−1) is shallow: no deeper state of its hole was found, and a hydrogen-like model with a calculated band mass of 0.48 free-electron masses binds it by roughly 0.023 eV. No positive state was found to be stable in the gap.", "Counting from the valence-band top, the study from r²SCAN+rVV10's energies, in the same gap, has (0/−1) shallow, about 0.023 eV from the valence-band top by a hydrogen-like model.", "At a charge of −1, it has 4 Te at 2.74 Å, where Al had 4 Te at 2.63 Å.", "In HSE06 some of the charge is in a band at a charge of 0, so that state is left out.", "These further numbers aren't settled. A state at a charge of 0 isn't counted, since some of the charge is in a band. If it is counted, then by HSE06's own states, at 0 and −1, (0/−1) lies 0.11 eV above the valence-band top. The energy of so spread a hole depends on the cell. At its one k-point, the perfect crystal's highest filled level lies 0.15 eV below the valence-band top, and the hole gains up to 0.08 eV by exchange with itself."]}, "run_times": {"this_property": ["Our DFT code, r²SCAN single point, 2 runs (8 atoms): 5 s (32 k-points) and 15 s (147 k-points) on 4 vCPUs (AMD EPYC).", "Our DFT code, r²SCAN single point with band energies, 3 runs (8 atoms): from 11 s (75 k-points, bands at 4 k-points) to 24 s (5×5×5 k-mesh, bands at 61 k-points) on 4 vCPUs (AMD EPYC), summing to 50 s.", "Our DFT code, HSE06 single point with band energies (8 atoms, 75 k-points, bands at 2 k-points): 68 s on 16 vCPUs (AMD EPYC).", "Our DFT code, HSE06 single point (8 atoms, 75 k-points): 53 s on 16 vCPUs (AMD EPYC).", "Our DFT code, r²SCAN DFPT Γ-point phonons, permittivity and Born charges with their ground state (8 atoms, 147 k-points, further k-points of its own for the field's response): 84 s on 16 vCPUs (AMD EPYC).", "pydefect, finite-size charge corrections, 8 runs: 2 s each on 4 vCPUs (AMD EPYC), summing to 16 s.", "Its runs, timed or not, include those on the perfect crystal, and the semilocal search for the defect's structures."]}}